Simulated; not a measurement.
{"material": "HfO2 with Al on 12.5% of the cation sites and W on 6.25% of the cation sites, stress-free", "wanted": "its permittivity, stiffness and piezoelectric constants", "series": ["Fluorite oxides with 4 Al on cation sites and 2 W on cation sites, in a cell of 32 formula units, stress-free: the host changes", "HfO2 with 2n Al on cation sites and n W on cation sites, in a cell of 32 formula units, stress-free: the number n changes", "HfO2 with 4 X on cation sites and 2 W on cation sites, in a cell of 32 formula units, stress-free: the element X changes"], "method": "Plane-wave PAW DFT in our DFT code, at 0 K, in a neutral periodic cell of 32 formula units, Hf26Al4W2O64, with a smooth cutoff centred at 570 eV (510 in HSE06). Structures were searched with the learned potential PET-MAD, and relaxed on the forces of r²SCAN+rVV10. The cations are in one fixed quasi-random arrangement. The search for the tetragonal phase leans against forms in which Hf and Zr lose their eighth bond, so such a form can lie lower. The cell's edges are relaxed and its angles held, but for the monoclinic one. Values in r²SCAN, PBEsol, LDA and HSE06 are each relaxed again in that functional, on its own lattice. Gaps are between the last filled and the first empty level on four k-points that include Γ, after a search for lower electronic states. Optical permittivities and Born charges are by perturbation theory, on k-points that our DFT code refines. The ions' harmonic response, the stiffness and the Berry phases are by finite differences on the k-point (¼, ¼, ¼), and in HSE06 on those four points.", "definitions": "Permittivities are relative and at fixed strain, stiffnesses are at fixed field, and piezoelectric constants are the proper ones. All are those of one domain, with no part from moving walls, hopping defects or a change of phase. Axes 1, 2 and 3 are x, y and z, which lie along or near each cell's a, b and c. In the polar phase a is the long axis, and c points along the polarisation as counted from the fluorite structure. The tetragonal phase has a cell like the fluorite's, and its fourfold axis is that of its largest shift, which is usually a. d33f is along c, with the plane across it clamped. A mean is a third of the trace. The effective polar frequency is that at which one vibration with all the Born charges' strength would give the ions' part of the permittivity. The shifts are means along axis 3, for a field or a strain along it, and linearity is tested only there. Coordinations are Hoppe's effective ones.", "known_errors": ["Mean errors of r²SCAN+rVV10 against measurements at room temperature, with marks that were set beforehand: monoclinic and polar fluorites' static permittivity, 17% on 4 values (mark 25%); bulk yttria-stabilised zirconia's static permittivity, 21% on 4 values (mark 20%) and 44% on 1 change with doping, which misses; doped tetragonal and cubic films' static permittivity, 41% on 6 values (mark 25%), which misses; yttria-stabilised zirconia's optical permittivity, 9% on 1 value (mark 10%).", "For HfO2 and its alloys alone, the sizes were off by these amounts: static permittivity −31 to +145% (8 values).", "For ZrO2 and its alloys alone, the sizes were off by these amounts: static permittivity −11 to +27% (6 values); optical permittivity +9% (1 value).", "Laboratories differ by up to about half on these permittivities. Stiffnesses, piezoelectric constants, strained films and uncompensated vacancies weren't checked against measurements.", "Against denser k-meshes, in one or two doped cells, the semilocal permittivities, stiffnesses and e33 moved by 0.2% at most, and the shears' e by under 2%, but the one k-point splits tetragonal HfO2's two equal principal values by up to 6%.", "In 16 polar cells VASP, along our DFT code's patterns of shifts, differed on average by 2.9% in the ions' part of ε33, 3.7% in e33 and 0.6% in C33.", "In 3 doped hafnias, the standard deviation between two or three quasi-random arrangements was 0 to 2% in the monoclinic phase's mean static permittivity, 1 to 5% in the polar one's, 18 to 39% in the tetragonal one's and 7 to 43% in e33.", "In 5 doped zirconias, the standard deviation between two or three quasi-random arrangements was 0 to 1% in the monoclinic phase's mean static permittivity, 1 to 10% in the polar one's, 2 to 7% in the tetragonal one's and 3 to 32% in e33."], "doubts": ["Some of these results are doubtful; see the notes after them."], "phases": {"polar orthorhombic (Pca2₁)": {"mean_static_permittivity": {"r²SCAN+rVV10": 24.6, "PBEsol": 25.8, "LDA": 23.2}, "static_permittivity_11_22_33": {"r²SCAN+rVV10": [18.8, 27.6, 27.3], "PBEsol": [20.1, 29.0, 28.4], "LDA": [19.2, 26.2, 24.2]}, "mean_optical_permittivity": {"r²SCAN+rVV10": 4.7, "PBEsol": 5.13, "LDA": 5.22}, "e33_C_per_m2": {"r²SCAN+rVV10": -2.07, "PBEsol": -2.02, "LDA": -1.93}, "e31_C_per_m2": {"r²SCAN+rVV10": -3.41, "PBEsol": -3.28, "LDA": -2.56}, "e32_C_per_m2": {"r²SCAN+rVV10": -2.15, "PBEsol": -2.17, "LDA": -1.85}, "e15_C_per_m2": {"r²SCAN+rVV10": -0.64, "PBEsol": -0.62, "LDA": -0.46}, "e24_C_per_m2": {"r²SCAN+rVV10": 0.55, "PBEsol": 0.61, "LDA": 0.58}, "d33_pm_per_V": {"r²SCAN+rVV10": -3.3, "PBEsol": -3.4, "LDA": -3.1}, "d31_pm_per_V": {"r²SCAN+rVV10": -14.6, "PBEsol": -14.8, "LDA": -7.0}, "d32_pm_per_V": {"r²SCAN+rVV10": -2.3, "PBEsol": -2.9, "LDA": -2.0}, "d15_pm_per_V": {"r²SCAN+rVV10": -13.4, "PBEsol": -14.7, "LDA": -6.5}, "d24_pm_per_V": {"r²SCAN+rVV10": 6.4, "PBEsol": 7.7, "LDA": 7.2}, "d33f_pm_per_V": {"r²SCAN+rVV10": -5.85, "PBEsol": -6.2, "LDA": -5.29}, "C11_C22_C33_GPa": {"r²SCAN+rVV10": [235, 355, 374], "PBEsol": [232, 336, 354], "LDA": [317, 378, 373]}, "C23_C13_C12_GPa": {"r²SCAN+rVV10": [115, 55, 86], "PBEsol": [108, 56, 83], "LDA": [121, 85, 115]}, "C44_C55_C66_GPa": {"r²SCAN+rVV10": [79, 49, 97], "PBEsol": [72, 45, 94], "LDA": [80, 71, 117]}, "Hill_bulk_and_shear_moduli_GPa": {"r²SCAN+rVV10": [155, 86], "PBEsol": [148, 80], "LDA": [186, 100]}, "gap_eV": {"r²SCAN+rVV10": 2.7, "PBEsol": 2.35, "LDA": 2.19}, "lattice_constants_A": {"r²SCAN+rVV10": [5.257, 4.966, 5.013], "PBEsol": [5.248, 4.968, 5.012], "LDA": [5.164, 4.919, 4.96]}, "no_value": {"r²SCAN": "It relaxed to a structure nearer to the Pbcn phase. It ended 0.12 Å rms from the pure Pbcn phase, with 0 atoms over 0.7 Å from its sites, and 1% of the way to the monoclinic phase.", "HSE06": "It relaxed to a structure nearer to the Pbcn phase. It ended 0.12 Å rms from the pure Pbcn phase, with 0 atoms over 0.7 Å from its sites, and 0% of the way to the monoclinic phase."}, "what_explains_them_in_r²SCAN+rVV10": {"volume_per_cation_site_A3": 32.72, "density_g_per_cm3": 9.739, "by_element": {"Al": {"coordination": 5.1, "bond_A": 1.928, "bader_charge_e": 2.6, "mean_born_charge_e": 3.45, "shift_against_O_pm_per_MV_per_cm": 0.51, "shift_against_O_pm_per_percent_of_strain": -0.98}, "Hf": {"coordination": 6.4, "bond_A": 2.113, "bader_charge_e": 2.73, "mean_born_charge_e": 5.19, "shift_against_O_pm_per_MV_per_cm": 0.99, "shift_against_O_pm_per_percent_of_strain": -1.31}, "W": {"coordination": 5.1, "bond_A": 1.89, "bader_charge_e": 3.13, "mean_born_charge_e": 6.6, "shift_against_O_pm_per_MV_per_cm": 0.96, "shift_against_O_pm_per_percent_of_strain": -1.71}, "O": {"coordination": 3.0, "bond_A": 2.066, "bader_charge_e": -1.37, "mean_born_charge_e": -2.53}}, "largest_shear_stress_that_the_held_shape_leaves_GPa": 0.7, "anions'_mean_polar_shift_A": 0.195, "effective_polar_frequency_per_cm": 286, "ions'_part_of_the_permittivity_33": {"linear": 22.6, "between fields of ±1 MV/cm": 22.6}, "with_the_ions_clamped": {"e33_C_per_m2": 0.49, "C33_GPa": 468}, "ions'_part_of_e33_C_per_m2": {"linear": -2.56, "between strains of ±0.5%": -2.57}}}, "tetragonal (P4₂/nmc)": {"mean_static_permittivity": {"r²SCAN+rVV10": 29.8, "r²SCAN": 32.6, "PBEsol": 32.1, "LDA": 29.9}, "static_permittivity's_principal_values": {"r²SCAN+rVV10": [17.9, 29.4, 42.1], "r²SCAN": [17.7, 30.2, 49.7], "PBEsol": [19.1, 30.6, 46.5], "LDA": [19.5, 29.0, 41.1]}, "mean_optical_permittivity": {"r²SCAN+rVV10": 4.66, "r²SCAN": 4.63, "PBEsol": 5.06, "LDA": 5.1}, "Hill_bulk_and_shear_moduli_GPa": {"r²SCAN+rVV10": [189, 65]}, "gap_eV": {"r²SCAN+rVV10": 3.21, "r²SCAN": 3.21, "PBEsol": 2.85, "LDA": 2.83}, "lattice_constants_A": {"r²SCAN+rVV10": [5.196, 5.004, 5.025], "r²SCAN": [5.223, 5.016, 5.039], "PBEsol": [5.191, 5.007, 5.027], "LDA": [5.128, 4.968, 4.984]}, "share_of_Hf_and_Zr_with_eight_bonds_of_those_that_vacancies_allow": {"r²SCAN+rVV10": 0.5, "r²SCAN": 0.42, "PBEsol": 0.5, "LDA": 0.54}, "no_value": {"HSE06": "It distorted past our own limits for counting it as that phase. It ended 0.41 Å rms from the pure tetragonal phase, with 6 atoms over 0.7 Å from its sites, and 34% of the way to the polar phase."}, "what_explains_them_in_r²SCAN+rVV10": {"volume_per_cation_site_A3": 32.66, "density_g_per_cm3": 9.755, "by_element": {"Al": {"coordination": 4.5, "bond_A": 1.846, "bader_charge_e": 2.59, "mean_born_charge_e": 3.26, "shift_against_O_pm_per_MV_per_cm": 0.85}, "Hf": {"coordination": 6.4, "bond_A": 2.121, "bader_charge_e": 2.73, "mean_born_charge_e": 5.18, "shift_against_O_pm_per_MV_per_cm": 1.57}, "W": {"coordination": 5.3, "bond_A": 1.898, "bader_charge_e": 3.13, "mean_born_charge_e": 6.41, "shift_against_O_pm_per_MV_per_cm": 1.23}, "O": {"coordination": 2.9, "bond_A": 2.055, "bader_charge_e": -1.37, "mean_born_charge_e": -2.51}}, "largest_shear_stress_that_the_held_shape_leaves_GPa": 0.2, "anions'_mean_tetragonal_shift_along_a_b_c_A": [0.35, 0.04, 0.01], "effective_polar_frequency_per_cm": 251, "ions'_part_of_the_permittivity_33": {"linear": 35.9, "between fields of ±1 MV/cm": 36.8}}}, "monoclinic (P2₁/c)": {"mean_static_permittivity": {"r²SCAN+rVV10": 19.2, "r²SCAN": 19.6, "PBEsol": 19.8, "LDA": 19.0, "HSE06": 19.7}, "static_permittivity's_principal_values": {"r²SCAN+rVV10": [14.8, 19.1, 23.6], "r²SCAN": [15.0, 19.5, 24.3], "PBEsol": [15.5, 19.8, 24.0], "LDA": [14.9, 19.1, 22.8], "HSE06": [15.0, 19.1, 24.9]}, "mean_optical_permittivity": {"r²SCAN+rVV10": 4.56, "r²SCAN": 4.53, "PBEsol": 4.96, "LDA": 5.0, "HSE06": 4.25}, "Hill_bulk_and_shear_moduli_GPa": {"r²SCAN+rVV10": [210, 89]}, "gap_eV": {"r²SCAN+rVV10": 2.86, "r²SCAN": 2.91, "PBEsol": 2.46, "LDA": 2.4, "HSE06": 4.1}, "lattice_constants_A": {"r²SCAN+rVV10": [5.293, 5.054, 5.076], "r²SCAN": [5.313, 5.07, 5.085], "PBEsol": [5.281, 5.054, 5.091], "LDA": [5.221, 5.006, 5.056], "HSE06": [5.309, 5.077, 5.087]}, "what_explains_them_in_r²SCAN+rVV10": {"angles_deg": [90.0, 90.0, 98.7], "volume_per_cation_site_A3": 33.56, "density_g_per_cm3": 9.495, "by_element": {"Al": {"coordination": 5.0, "bond_A": 1.907, "bader_charge_e": 2.59, "mean_born_charge_e": 3.4, "shift_against_O_pm_per_MV_per_cm": 0.62}, "Hf": {"coordination": 6.5, "bond_A": 2.112, "bader_charge_e": 2.72, "mean_born_charge_e": 5.13, "shift_against_O_pm_per_MV_per_cm": 0.55}, "W": {"coordination": 5.6, "bond_A": 1.93, "bader_charge_e": 3.12, "mean_born_charge_e": 6.32, "shift_against_O_pm_per_MV_per_cm": 0.53}, "O": {"coordination": 3.1, "bond_A": 2.07, "bader_charge_e": -1.37, "mean_born_charge_e": -2.49}}, "effective_polar_frequency_per_cm": 328, "ions'_part_of_the_permittivity_33": {"linear": 14.4, "between fields of ±1 MV/cm": 14.4}}}}, "changes": {"from": "HfO2, stress-free", "the polar phase's mean static permittivity": {"r²SCAN+rVV10": 3.7, "PBEsol": 3.5, "LDA": 2.1, "methods_agree_on_the_sign": "yes"}, "the polar phase's e33, in C/m²": {"r²SCAN+rVV10": -0.67, "PBEsol": -0.68, "LDA": -0.46, "methods_agree_on_the_sign": "yes"}, "the polar phase's d33 with its plane clamped, in pm/V": {"r²SCAN+rVV10": -2.43, "PBEsol": -2.78, "LDA": -1.65, "methods_agree_on_the_sign": "yes"}, "the tetragonal phase's mean static permittivity": {"r²SCAN+rVV10": -49.8, "r²SCAN": -89.5, "PBEsol": -53.3, "LDA": -26.3, "methods_agree_on_the_sign": "yes"}, "the monoclinic phase's mean static permittivity": {"r²SCAN+rVV10": 1.9, "r²SCAN": 2.0, "PBEsol": 1.6, "LDA": 1.5, "HSE06": 2.7, "methods_agree_on_the_sign": "yes"}}, "r²SCAN+rVV10_structure_of_the_polar_phase": {"cell_A": [[10.514, 0.0, 0.0], [0.0, 9.932, 0.0], [0.0, 0.0, 10.026]], "fractional_positions": {"Al": "0.9727 0.0048 0.9969; 0.4652 0.4952 0.4870; 0.5172 0.2398 0.2324; 0.2795 0.4993 0.7307", "Hf": "0.9868 0.9932 0.5011; 0.0238 0.7599 0.7577; 0.0155 0.7621 0.2459; 0.9788 0.4850 0.0109; 0.9975 0.4943 0.4978; 0.0181 0.2494 0.7487; 0.0182 0.2506 0.2513; 0.7709 0.9935 0.7513; 0.7655 0.0011 0.2448; 0.7398 0.7536 0.0060; 0.7378 0.7656 0.4956; 0.7583 0.4873 0.2670; 0.7231 0.2559 0.0119; 0.7296 0.2652 0.5006; 0.4845 0.9874 0.9978; 0.4859 0.0066 0.4909; 0.5163 0.7562 0.2507; 0.4750 0.4825 0.0185; 0.5100 0.2604 0.7556; 0.2637 0.9920 0.7584; 0.2661 0.9958 0.2456; 0.2333 0.7500 0.9996; 0.2337 0.7541 0.4978; 0.2672 0.4853 0.2594; 0.2280 0.2586 0.9996; 0.2445 0.2639 0.5089", "W": "0.7837 0.4985 0.7446; 0.5101 0.7529 0.7353", "O": "0.8548 0.8449 0.8675; 0.8910 0.8553 0.6220; 0.8622 0.8602 0.3705; 0.8972 0.8672 0.1157; 0.9343 0.5856 0.8222; 0.8164 0.5925 0.5836; 0.9290 0.5936 0.3300; 0.8139 0.5886 0.0837; 0.8364 0.3698 0.8756; 0.9020 0.3706 0.6319; 0.8687 0.3551 0.3825; 0.8775 0.3498 0.1307; 0.9335 0.0884 0.8341; 0.8243 0.1008 0.5847; 0.9257 0.0941 0.3300; 0.8214 0.0921 0.0704; 0.5996 0.8587 0.8652; 0.6382 0.8896 0.6269; 0.6158 0.8986 0.3744; 0.6424 0.8905 0.1190; 0.6879 0.6294 0.8209; 0.5649 0.6550 0.5863; 0.6839 0.6652 0.3251; 0.5696 0.6509 0.0758; 0.5871 0.3710 0.9037; 0.6670 0.3822 0.6717; 0.6216 0.4229 0.4233; 0.6206 0.3831 0.1555; 0.6742 0.1408 0.8403; 0.5725 0.1620 0.5806; 0.6741 0.1709 0.3240; 0.5683 0.1459 0.0867; 0.3607 0.8516 0.8723; 0.3973 0.8544 0.6311; 0.3635 0.8644 0.3789; 0.3945 0.8549 0.1240; 0.4453 0.6115 0.8218; 0.3247 0.5963 0.5762; 0.4319 0.5971 0.3327; 0.3165 0.5887 0.0848; 0.3390 0.3855 0.8755; 0.4073 0.3771 0.6303; 0.3672 0.3681 0.3895; 0.3832 0.3386 0.1369; 0.4298 0.0924 0.8270; 0.3240 0.0925 0.5807; 0.4335 0.1059 0.3212; 0.3175 0.0844 0.0636; 0.1051 0.8958 0.8915; 0.1417 0.8919 0.6318; 0.1114 0.8939 0.3791; 0.1538 0.8703 0.1399; 0.1883 0.6441 0.8179; 0.0670 0.6619 0.5759; 0.1765 0.6506 0.3310; 0.0642 0.6527 0.0707; 0.0830 0.3664 0.8943; 0.1555 0.3971 0.6421; 0.1185 0.3885 0.3827; 0.1316 0.3906 0.1329; 0.1851 0.1589 0.8211; 0.0744 0.1595 0.5722; 0.1843 0.1589 0.3285; 0.0686 0.1367 0.0816"}}, "notes_on_the_results": {"doubts": ["In every method the tetragonal cell has distorted with the cell's own period, and only 42 to 54% of the Hf and Zr that could have eight bonds keep them. That can halve its permittivity."]}, "run_times": ["one phase's search with PET-MAD, and its r²SCAN+rVV10 relaxations in our DFT code, 6 runs (96 atoms): 215 to 504 s each on 8 vCPUs (AMD EPYC, Intel Xeon).", "r²SCAN+rVV10 relaxations and responses to fields and strains, for 3 phases, in our DFT code (96 atoms): 4,992 s on 16 vCPUs (Intel Xeon).", "the phases relaxed again in r²SCAN, in our DFT code, with steps from PET-MAD (96 atoms): 335 s on 8 vCPUs (Intel Xeon).", "r²SCAN relaxations and responses to fields and strains, for 2 phases, in our DFT code (96 atoms): 1,217 s on 16 vCPUs (AMD EPYC).", "the phases relaxed again in PBEsol, in our DFT code, with steps from PET-MAD (96 atoms): 111 s on 8 vCPUs (AMD EPYC).", "PBEsol relaxations and responses to fields and strains, for 3 phases, in our DFT code (96 atoms): 4,059 s on 16 vCPUs (Intel Xeon).", "the phases relaxed again in LDA, in our DFT code, with steps from PET-MAD (96 atoms): 159 s on 8 vCPUs (AMD EPYC).", "LDA relaxations and responses to fields and strains, for 3 phases, in our DFT code (96 atoms): 4,190 s on 16 vCPUs (Intel Xeon).", "HSE06 relaxations and responses to fields and strains, for 3 phases, in our DFT code (96 atoms): 534 s on one H100."]}